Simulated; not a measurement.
{"formula": "Cu2WSe4", "space_group": "P-42m", "property": "refractive index and optical absorption", "method": {"name": "r²SCAN+rVV10 by independent particles, moved to HSE06's gap, without excitons, local fields, phonons or spin–orbit coupling", "program": "dft", "known_error": "In our tests on 54 crystals with direct gaps over 1.2 eV, it missed the refractive index measured below the gap by 3% on average, while Abbe numbers were about a quarter too high, and absorption near the edge was often only half the measured."}, "notes": ["Local fields would lower the index and the absorption most for light polarised perpendicular to its layers. In our tests on four layered semiconductors, that index less the one within the layers was 0.2 to 0.6 too high, so a large birefringence may be half the real one, and a small one many times too small or of the wrong sign. If p, d or f levels of W form a band edge, spin–orbit coupling mixes them, which can brighten a weak or forbidden transition, though not one that parity forbids.", "The onsets share the error of HSE06's gap. In our tests on nine compounds of Cu with an early transition metal, HSE06 was usually too wide, by 0.3 eV on average, and in two such oxides of Ag it was within 0.25.", "The remaining notes are on the crystal's structure and ground state.", "r²SCAN+rVV10 puts Cu's and Ag's filled d levels too high, so such a compound's gap is typically 0.6 to 1.1 eV too narrow, and can close."], "caution": "The crystal's structure or ground state is in some doubt; see the notes after the results.", "structure": {"cell": {"a": 5.511, "c": 5.514}, "sites": [["Cu", "2e", 0.5, 0, 0], ["W", "1a", 0, 0, 0], ["Se", "4n", 0.2433, 0.2433, 0.2559]], "relaxed_in": "r²SCAN+rVV10", "starting_structure": "a calculated one from the Alexandria database"}, "values": {"refractive_index_at_long_wavelengths": 2.76, "electronic_permittivity": 7.6, "refractive_index_at_589_nm": 3.2, "refractive_index_at_589_nm_by_polarisation": {"across c": 3.29, "along c": 3.01}, "birefringence_at_long_wavelengths": 0.218, "birefringence_at_589_nm": 0.281, "abbe_number": null, "onset_of_direct_absorption_at_1_per_μm_eV": 2.25, "onset_above_band_gap_eV": 0.6, "onset_of_direct_absorption_at_10_per_μm_eV": 2.71, "direct_absorption_at_589_nm_per_μm": 0, "efficiency_of_an_ideal_solar_cell_0.5_μm_thick_by_direct_absorption_percent": 12.4}, "ground_state": {"method": "r²SCAN+rVV10", "program": "dft", "energy_above_hull_meV_per_atom": 14, "magnetic_order": "none"}, "notes_on_the_results": {"notes": ["Every transition is moved up by 0.61 eV, which makes the least direct gap 2.13 eV, as in HSE06. The band gap in HSE06 is 1.65 eV, and without phonons nothing is absorbed between the two.", "The transition across r²SCAN+rVV10's least direct gap, at X, is weak: its Kane energy 2|p|²/m is 0.03 eV, as a mean over polarisations (0.05 across c and 0.00 along c). The first transition at that point whose mean Kane energy is 1 eV or more lies 2.48 eV higher.", "The polarisations' onsets lie close together: their spread, from where one reaches 1 per μm to where all do, is 0.03 eV.", "Up to 9 eV, the mean ε₂, smoothed, has peaks of 10 at 3.0 eV and 6.8 at 6.0 eV.", "The mean index rises by 0.5577 from 656 to 486 nm, for an Abbe number of 3.9, which doesn't count, since the crystal absorbs at or near those wavelengths.", "Sunlight (AM1.5G) offers 24.1 mA/cm² above the band gap of 1.65 eV, of which a film 500 nm thick on a mirror, with no reflection at its front, absorbs 10.2 by direct transitions. With only the radiative loss of a perfect absorber with that gap, a film's efficiency would be 12.4%. With so indirect a gap a real film also absorbs with a phonon's help, as silicon does, and could be far more efficient.", "The remaining notes are on the crystal's structure and ground state.", "Another structure of this formula, one from the Materials Project in space group I-42m, lies 8 meV per atom below the crystal."]}, "run_times": {"this_property": ["HSE06 single point with band energies (7 atoms, 5×5×5 k-mesh, bands at 8 k-points): 40 s on 16 vCPUs (AMD EPYC).", "r²SCAN+rVV10 single point with independent-particle optics, 2 runs (7 atoms, 5×5×5 k-mesh): 23 s (1 k-point for the optics, 18 empty bands) and 3.6 min (37 empty bands) on 4 vCPUs (AMD EPYC).", "Together these used 27 vCPU-minutes."]}}